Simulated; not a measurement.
{"material": "AlN with Mg on 16.7% of the cation sites and Zr on 16.7% of the cation sites, as a (0001) film at -3% biaxial strain", "series": ["AlN with 8 Mg on cation sites and 8 X on cation sites, in a cell of 48 formula units, as a film at -3% strain: the element X changes", "AlN with n Mg on cation sites and n Zr on cation sites, in a cell of 48 formula units, as a film at -3% strain: the number n changes", "AlN with 8 Mg on cation sites and 8 Zr on cation sites, in a cell of 48 formula units, as a film: the strain changes", "AlN with 8 X on cation sites and 8 Zr on cation sites, in a cell of 48 formula units, as a film at -3% strain: the element X changes"], "method": "Plane-wave PAW DFT in our DFT code, with static nuclei, in a neutral periodic cell of 48 formula units, Al32Mg8Zr8N48. Structures were searched with the learned potential PET-MAD, which also proposed the steps, and relaxed on r²SCAN+rVV10's forces at the k-point (¼, ¼, ¼). Values in r²SCAN, PBEsol and LDA are each relaxed again in that functional, on its own lattice, and HSE06's are single points on the r²SCAN+rVV10 structures. Energies, gaps and charges are taken on four k-points that include Γ, after a search for lower electronic states, which also tries spin in the main method, and in the others if the gap is narrow. A gap is between the last filled and the first empty level there, a defect's included. The smooth cutoff is centred at 570 eV, or 510 eV in HSE06. The film is a bulk cell with no surfaces, whose plane is held at this strain from the same composition's stress-free wurtzite phase (positive is tensile). Its height is free. The cations are in one fixed quasi-random arrangement. Coordinations are Hoppe's effective ones, with their weighted bond lengths. The dopants' and vacancies' sites aren't searched again in the reversed state, so it can differ in energy. Uniform reversal is a climbing elastic band on which the columns of atoms along c are held in step. The atoms are otherwise free. A barrier is its top over the starting state. That top wasn't tested for a second unstable direction, so a lower way may lie beside it. The polarisation is half the charge that a reversal moves along c, by Berry phases. Those phases, and the images' and the reversed state's energies, are at (¼, ¼, ¼). The steepest slope is the field along c at which the band's own path would run downhill throughout. Nothing is relaxed in a field, so it only estimates the intrinsic coercive field. Real films switch by nuclei and moving walls, at lower fields. The free path holds no atoms, and its barrier depends on the cell's size. It was searched with PET-MAD, on which its way between the saddles rests. The other methods have only the saddle that is highest in the main one.", "known_errors": ["The checks against measurements give mean differences, for r²SCAN+rVV10 unless another method is named. Our marks were set beforehand. A value's is in brackets, and changes between compositions or stresses have to be within 50% of their size, with 80% going the right way.", "The polarisation, against the remanent one of AlScN, AlBN, AlYN, AlGdN, GaScN and ZnMgO films: 7% off on 15 values (mark 10%); the changes are 37% off; 6 of 6 go the right way. This met our marks.", "The steepest slope of a uniform reversal's energy against its polarisation, in stress-free cells, against alloy films' coercive fields: 4.0 times as large on 9 values (mark 50%). This missed our marks. In clamped AlScN it's 6 times. Films switch by nuclei and moving walls.", "That slope's relative changes, against those of coercive fields: the changes are 39% off; 12 of 14 go the right way. This met our marks.", "Barriers have no measured values. Other dopants weren't checked, nor the effects of vacancies.", "VASP's r²SCAN+rVV10 differs by 1% on 6 barriers (of 228 meV per formula unit on average).", "In undoped crystals, on 24 barriers (of 409 meV per formula unit on average), the differences from the RPA are 3% for r²SCAN+rVV10, 4% for r²SCAN, 8% for PBEsol, 4% for LDA and 2% for HSE06.", "The free path is searched twice, the second time harder, and the lower sound one is kept. ", "Our DFT code warns that the Berry phases' mesh is coarse, but 2×2×4 k-points changed 7 polarisations by 0.2% at most.", "Another quasi-random arrangement of the dopants changed 12 uniform barriers by 4% on average, and 19 meV per formula unit at most."], "starting_state": {"r²SCAN+rVV10": {"a_A": 3.146, "c_A": 5.181, "c_over_a": 1.647, "mean_u": 0.3778, "least_and_most_buckling_of_a_column_A": [0.44, 0.74], "volume_per_cation_site_A3": 22.2, "by_element": {"Al": {"coordination": 3.9, "bond_A": 1.881, "bader_charge_e": 2.5}, "Mg": {"coordination": 3.9, "bond_A": 2.033, "bader_charge_e": 1.69}, "Zr": {"coordination": 3.9, "bond_A": 2.042, "bader_charge_e": 2.27}, "N": {"coordination": 3.8, "bond_A": 1.92, "bader_charge_e": -2.32}}, "mean_stress_in_the_plane_GPa": -10.8}, "gap_eV": {"r²SCAN+rVV10": 2.41, "HSE06": 3.17}}, "uniform_reversal": {"by the layered hexagonal structure": {"motion": "Each buckled layer flattens, and buckles the other way.", "barrier_meV_per_formula_unit": {"r²SCAN+rVV10": 476.4, "r²SCAN": 478.6, "PBEsol": 436.0, "LDA": 442.8, "HSE06": 466.3}, "polarisation_uC_per_cm2": {"r²SCAN+rVV10": 132.7, "r²SCAN": 132.5, "PBEsol": 131.9, "LDA": 133.7}, "steepest_slope_as_a_field_there_and_back_MV_per_cm": {"r²SCAN+rVV10": [37.7, 37.0], "r²SCAN": [38.0, 37.4], "PBEsol": [34.2, 33.6], "LDA": [35.7, 34.9]}, "reversed_state's_energy_meV_per_formula_unit": {"r²SCAN+rVV10": -5.2, "r²SCAN": -5.0, "PBEsol": -4.8, "LDA": -5.2}, "r²SCAN+rVV10": {"anions'_mean_travel_against_the_cations_A": 1.265, "effective_charge_of_an_anion_over_that_travel_e": -2.91, "images": {"charge_switched_uC_per_cm2": [0.0, 3.7, 13.1, 31.7, 59.5, 96.0, 131.0, 166.3, 203.2, 231.5, 250.7, 260.8, 265.4], "energy_meV_per_formula_unit": [0.0, 10.8, 52.5, 143.0, 283.9, 427.4, 476.5, 427.5, 284.7, 144.3, 51.8, 7.0, -5.2], "largest_force_left_eV_per_A": 0.06}}, "top": {"r²SCAN+rVV10": {"a_A": 3.146, "c_A": 4.755, "c_over_a": 1.512, "mean_u": 0.4992, "least_and_most_buckling_of_a_column_A": [-0.02, 0.01], "volume_per_cation_site_A3": 20.38, "by_element": {"Al": {"coordination": 3.2, "bond_A": 1.786, "bader_charge_e": 2.51}, "Mg": {"coordination": 3.4, "bond_A": 1.926, "bader_charge_e": 1.69}, "Zr": {"coordination": 3.9, "bond_A": 2.003, "bader_charge_e": 2.28}, "N": {"coordination": 3.2, "bond_A": 1.829, "bader_charge_e": -2.34}}, "mean_stress_in_the_plane_GPa": -43.1}, "gap_eV": {"r²SCAN+rVV10": 1.35, "HSE06": 2.05}}}}, "lowest_free_path_found": {"search": "PET-MAD relaxed 10 paths, towards 1 reversed state. The one that was kept, by its r²SCAN+rVV10 top, began as the route by the layered hexagonal structure, taken by single columns. It has 20 high summits in PET-MAD, of which r²SCAN+rVV10 refined 1.", "barrier_meV_per_formula_unit": {"r²SCAN+rVV10": 67.4, "r²SCAN": 65.2, "PBEsol": 65.2, "LDA": 66.8, "HSE06": 65.6}, "r²SCAN+rVV10": {"barrier_eV_per_cell": 3.24, "barrier_over_the_lowest_uniform_one": 0.14, "columns_at_the_top": {"under a fifth of the way": 3, "on their way": 1, "over four fifths of the way": 20}}, "top": {"r²SCAN+rVV10": {"a_A": 3.146, "c_A": 5.227, "c_over_a": 1.662, "mean_u": 0.5873, "least_and_most_buckling_of_a_column_A": [-0.75, 0.72], "volume_per_cation_site_A3": 22.4, "by_element": {"Al": {"coordination": 3.9, "bond_A": 1.872, "bader_charge_e": 2.5}, "Mg": {"coordination": 3.9, "bond_A": 2.027, "bader_charge_e": 1.69}, "Zr": {"coordination": 4.0, "bond_A": 2.046, "bader_charge_e": 2.27}, "N": {"coordination": 3.8, "bond_A": 1.914, "bader_charge_e": -2.33}}, "mean_stress_in_the_plane_GPa": -11.7}, "gap_eV": {"r²SCAN+rVV10": 2.3, "HSE06": 3.05}}}, "changes": {"from": "AlN with Mg on 16.7% of the cation sites and Zr on 16.7% of the cation sites, as a (0001) film at 0% biaxial strain", "the barrier to uniform reversal by the layered hexagonal structure, in meV per formula unit": {"r²SCAN+rVV10": 220.9, "r²SCAN": 215.5, "PBEsol": 216.9, "LDA": 224.3, "HSE06": 216.4, "methods_agree_on_the_sign": "yes"}, "the barrier on the lowest free path found, in meV per formula unit": {"r²SCAN+rVV10": 6.4, "r²SCAN": 6.5, "PBEsol": 5.1, "LDA": 5.5, "HSE06": 7.1, "methods_agree_on_the_sign": "yes"}, "the polarisation that reverses by the layered hexagonal structure, in μC/cm²": {"r²SCAN+rVV10": 17.8, "r²SCAN": 17.3, "PBEsol": 18.5, "LDA": 19.4, "methods_agree_on_the_sign": "yes"}}, "r²SCAN+rVV10_structure_at_the_top_by_the_layered_hexagonal_structure": {"cell_A": [[9.437, 0.0, 0.0], [0.0, 10.897, 0.0], [0.0, 0.0, 9.51]], "fractional_positions": {"Al": "0.9918 0.0183 0.9866; 0.1605 0.2467 0.9902; 0.9936 0.1641 0.2356; 0.9827 0.0023 0.4509; 0.1556 0.2457 0.4549; 0.9972 0.1652 0.7040; 0.1557 0.4110 0.7082; 0.0092 0.6815 0.2044; 0.1670 0.9343 0.2262; 0.9895 0.5038 0.4680; 0.0041 0.6712 0.7293; 0.1604 0.9345 0.7124; 0.3327 0.1704 0.2377; 0.4988 0.3997 0.2251; 0.5080 0.2423 0.4924; 0.3352 0.4912 0.9603; 0.5111 0.7399 0.9347; 0.4942 0.9256 0.2300; 0.5164 0.7491 0.5024; 0.4953 0.9155 0.7121; 0.8293 0.2428 0.9463; 0.6612 0.1526 0.2205; 0.6678 0.9906 0.4797; 0.8239 0.2440 0.4915; 0.6681 0.1526 0.7211; 0.8385 0.4121 0.7123; 0.6659 0.5011 0.9342; 0.8302 0.9248 0.1837; 0.6735 0.5034 0.5043; 0.8351 0.7574 0.4885; 0.6835 0.6709 0.7255; 0.8354 0.9231 0.7553", "Mg": "0.1561 0.4126 0.2308; 0.3349 0.0086 0.9620; 0.3384 0.0121 0.4775; 0.3225 0.1708 0.7082; 0.5037 0.4151 0.7169; 0.3377 0.6615 0.7186; 0.6480 0.9840 0.9635; 0.8398 0.7567 0.9532", "Zr": "0.9985 0.4966 0.9696; 0.1909 0.7738 0.9533; 0.1709 0.7607 0.4780; 0.5022 0.2475 0.9495; 0.3463 0.6601 0.2123; 0.3359 0.4817 0.4781; 0.8235 0.4066 0.2310; 0.6814 0.6723 0.2125", "N": "0.9935 0.0033 0.2184; 0.1575 0.2395 0.2305; 0.9887 0.1661 0.4670; 0.1391 0.4111 0.4669; 0.9937 0.0047 0.7183; 0.1479 0.2538 0.7139; 0.9945 0.1792 0.9723; 0.1769 0.4094 0.9715; 0.9929 0.5192 0.2075; 0.1704 0.7648 0.2165; 0.9924 0.6644 0.4769; 0.1536 0.9351 0.4523; 0.9964 0.5037 0.7301; 0.1653 0.7638 0.7142; 0.0164 0.6757 0.9567; 0.1528 0.9415 0.9852; 0.3347 0.0068 0.2290; 0.5051 0.2409 0.2168; 0.3335 0.1923 0.4579; 0.5271 0.4054 0.4756; 0.3304 0.9953 0.7099; 0.5100 0.2404 0.7238; 0.3219 0.1757 0.9870; 0.5037 0.4293 0.9633; 0.3390 0.4802 0.2343; 0.5098 0.7652 0.2229; 0.3552 0.6658 0.4563; 0.5046 0.9088 0.4827; 0.3194 0.4900 0.7012; 0.5162 0.7448 0.7138; 0.3543 0.6515 0.9789; 0.4779 0.8928 0.9581; 0.6635 0.9920 0.2243; 0.8243 0.2304 0.2255; 0.6662 0.1558 0.4762; 0.8316 0.4130 0.4707; 0.6666 0.9900 0.7176; 0.8289 0.2479 0.7113; 0.6789 0.1546 0.9632; 0.8139 0.4047 0.9710; 0.6472 0.4939 0.2198; 0.8563 0.7667 0.2223; 0.6780 0.6643 0.4669; 0.8310 0.9149 0.4685; 0.6828 0.5062 0.7177; 0.8426 0.7568 0.7198; 0.6732 0.6603 0.9694; 0.8391 0.9270 0.9695"}}, "run_times": ["one route's r²SCAN+rVV10 relaxations and elastic bands in our DFT code, with starts and steps from PET-MAD (96 atoms): 898 s on 8 vCPUs (AMD EPYC 9755).", "a search for paths with PET-MAD, and its r²SCAN+rVV10 saddles in our DFT code, 2 runs (96 atoms): 2,825 to 7,939 s each on 16 vCPUs (AMD EPYC 9755, Intel Xeon Platinum 8488C).", "r²SCAN+rVV10 single points in our DFT code, with a search for lower electronic states and Bader charges (96 atoms): 489 s on 8 vCPUs (AMD EPYC 9755).", "the phases, bands and saddle relaxed again in r²SCAN, in our DFT code, with steps from PET-MAD (96 atoms): 510 s on 8 vCPUs (AMD EPYC 9755).", "r²SCAN single points in our DFT code, with a search for lower electronic states (96 atoms): 204 s on 8 vCPUs (AMD EPYC 9755).", "the phases, bands and saddle relaxed again in PBEsol, in our DFT code, with steps from PET-MAD (96 atoms): 798 s on 8 vCPUs (AMD EPYC 9755).", "PBEsol single points in our DFT code, with a search for lower electronic states (96 atoms): 56 s on 8 vCPUs (AMD EPYC 9755).", "the phases, bands and saddle relaxed again in LDA, in our DFT code, with steps from PET-MAD (96 atoms): 714 s on 8 vCPUs (AMD EPYC 9755).", "LDA single points in our DFT code, with a search for lower electronic states (96 atoms): 46 s on 8 vCPUs (AMD EPYC 9755).", "HSE06 single points in our DFT code, with a search for lower electronic states (96 atoms): 54 s on one H100.", "r²SCAN+rVV10 single points in our DFT code, with a search for lower electronic states and Berry phases (96 atoms): 461 s on 8 vCPUs (AMD EPYC 9755).", "r²SCAN single points in our DFT code, with a search for lower electronic states and Berry phases (96 atoms): 378 s on 8 vCPUs (AMD EPYC 9755).", "PBEsol single points in our DFT code, with a search for lower electronic states and Berry phases (96 atoms): 90 s on 8 vCPUs (AMD EPYC 9755).", "LDA single points in our DFT code, with a search for lower electronic states and Berry phases (96 atoms): 110 s on 8 vCPUs (AMD EPYC 9755)."]}